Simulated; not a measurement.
{"formula": "TmFeO3", "space_group": "Pnma", "property": "surface energy and band edges", "of": {"face": "(1 2 1)", "termination": "O, with 2 O at 0.13 Å, O at 0.25 Å and O at 0.49 Å beneath it as cut"}, "method": {"name": "r²SCAN+U (U = 2.5 eV on Fe) on a slab, with HSE06 for the band edges that are marked so", "program": "our DFT code", "known_error": "Magnets with a gap are untested, and on ten faces of other crystals ionisation energies were on average 0.8 eV too low in r²SCAN and 0.4 eV off in HSE06, and up to 1.7 and 1.1 too low. No slab in those tests had a U."}, "notes": ["The slab was started in the crystal's magnetic order, and no other was tried at the face.", "The band edges are the crystal's own, and leave out the face's states in the gap.", "The moments are sizes, for each element's outermost atoms, however deep those lie. Each is within a sphere whose radius is about 0.4 of its atom's shortest bond, so a change in that bond at the face changes the value by that alone.", "The cut breaks 14.7 Tm–O (2.23 to 2.70 Å) and 9.8 Fe–O (2.00 to 2.03 Å) bonds per nm², for the two new faces together.", "With a U, the d or f electrons at a face may have several states, and no other was sought.", "The band edges leave out the 4f levels of Tm, which may really lie in the gap and set the ionisation energy or the affinity.", "The slab is bare and stoichiometric. A learned potential (PET-OMat) chose its cut and starting positions, from which r²SCAN+U relaxed it, with its middle held. A reconstruction may have been missed.", "The remaining notes are on the crystal's structure and ground state.", "Tm is calculated as trivalent, with its 4f electrons held in the core, so their moment and levels are left out. Its PAW file is pslibrary's, regenerated with an added f projector that was set by agreement with VASP.", "Tm's empty 4f level may really lie below the conduction band, and narrow the gap.", "In our tests on oxides, the gap in r²SCAN with a U missed measured ones by 0.5 eV on average, and was about as often too wide as too narrow.", "r²SCAN+U can choose the wrong magnetic order, or give one to a crystal that really has none."], "values": {"surface_energy_J_per_m2": 1.4, "ionisation_energy_eV": 6.68, "electron_affinity_eV": 3.98, "ionisation_energy_hse06_eV": 7.31, "electron_affinity_hse06_eV": 3.64, "gap_at_face_eV": 2.14, "filled_surface_states_above_valence_top_eV": 0.57, "tensile_surface_stress_averaged_over_directions_N_per_m": 1.4, "outer_atoms_move_out_from_slab_middle_A": {"O": -0.08}, "moment_within_spheres_of_topmost_atoms_μB": {"Fe": 3.75}, "their_moment_within_spheres_in_the_crystal_μB": {"Fe": 3.93}}, "structure": {"cell": {"a": 5.558, "b": 7.574, "c": 5.207}, "sites": [["Tm", "4c", 0.0724, 0.25, 0.4781], ["Fe", "4a", 0, 0, 0], ["O", "4c", 0.4532, 0.25, 0.6227], ["O", "8d", 0.1934, 0.5626, 0.6898]], "relaxed_in": "r²SCAN+U (U = 2.5 eV on Fe)", "starting_structure": "a measured one from the Crystallography Open Database", "slab": {"atoms": 120, "thickness_A": 16.1, "surface_cell": {"a": 7.62, "b": 10.74, "gamma": 92.6}}}, "ground_state": {"method": "r²SCAN+U", "program": "our DFT code", "energy_above_hull_meV_per_atom": 0, "magnetic_order_without_4f_moments": "antiferromagnetic"}, "run_times": {"this_property": ["The learned potential PET-OMat, first guess at the structure, which DFT may not use (20 atoms): 13 s on 4 vCPUs (AMD EPYC).", "The learned potential PET-OMat, screening and relaxations of candidate slabs, 4 runs: from 92 s (at most 96 atoms, 1 face) to 3.6 min (at most 96 atoms, 11 faces) on 16 vCPUs, summing to 9.9 min.", "Our DFT code, r²SCAN+U relaxation in a fixed cell, 8 runs (spin-polarised, cell with vacuum): from 39 s (40 atoms, 9 k-points, 6 steps) to 2.8 min (120 atoms, 6 k-points, 6 steps) on 16 vCPUs, summing to 12 min.", "Our DFT code, r²SCAN+U single point, 12 runs (spin-polarised, cell with vacuum): from 21 s (40 atoms, 6 k-points) to 1.9 min (120 atoms, 6 k-points) on 16 vCPUs, summing to 8.8 min.", "Our DFT code, r²SCAN+U single point, 3 runs (20 atoms, spin-polarised): from 47 s (60 k-points) to 59 s (54 k-points) on 4 vCPUs (Intel Xeon), summing to 2.6 min.", "Our DFT code, r²SCAN+U single point with band energies, 4 runs (spin-polarised, cell with vacuum): from 80 s (60 atoms, 12 k-points, bands at 22 k-points) to 5.9 min (120 atoms, 6 k-points, bands at 17 k-points) on 16 vCPUs, summing to 10 min.", "Our DFT code, r²SCAN+U single point with band energies (20 atoms, 32 k-points, bands at 1 k-point, spin-polarised): 35 s on 4 vCPUs (Intel Xeon).", "Our DFT code, HSE06 single point, 4 runs (spin-polarised): from 2.3 min (20 atoms, 32 k-points) to 32 min (40 atoms, 6 k-points, cell with vacuum) on 16 vCPUs (AMD EPYC), summing to 84 min.", "Our DFT code, HSE06 single point (80 atoms, 4 k-points, spin-polarised, cell with vacuum): 92 min on 32 vCPUs (Intel Xeon).", "Together these used 82 vCPU-hours.", "These runs were for 4 cuts of its faces together."]}}